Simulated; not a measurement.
{"formula": "MgZnSe2", "space_group": "R3m", "property": "Pockels effect", "method": {"name": "r²SCAN perturbation theory for χ⁽²⁾, the Raman tensors and the Born charges, and r²SCAN+rVV10 finite displacements for the vibrations at Γ, in a clamped cell at 0 K and at low optical frequency", "program": "The DFT code, with our own scripts for combining those by Veithen, Gonze and Ghosez's formula", "known_error": "In our tests on ten bulk crystals with gaps over 1.5 eV in r²SCAN, a main entry was typically 16% from the measured one and 0.6 to 1.3 times it, but three or four times off against films of AlN and GaN, and other entries were rougher."}, "notes": ["r is in Voigt's notation, with x along a and z along c. Symmetry gives the entries that aren't listed, and all change sign in the inverted crystal.", "Each largest value is over all polarisations of the light and directions of the field. The field's sense, which isn't given, is the one that makes r positive, and its parts' signs follow that.", "A field E changes the refractive index n by −n³rE/2.", "The remaining notes are on the crystal's structure and ground state.", "The gap in r²SCAN+rVV10 is typically 20 to 30% too narrow, by our tests."], "caution": "The crystal's structure or ground state is in some doubt; see the notes after the results.", "values": {"largest_r_pm_per_V": 1.88, "largest_n3r_pm_per_V": 23.1, "largest_n3r_over_the_permittivity_along_the_field_pm_per_V": 2.84, "of_the_largest_r": {"light_polarised": "at θ = 75° from z and φ = −30° from x", "field": "at θ = 66° from z and φ = −30° from x", "electrons_part_pm_per_V": 1.94, "ions_part_pm_per_V": -0.06, "clamped_permittivity_along_the_field": 8.13, "vibrations_that_give_most": [{"frequency_cm-1": 298, "part_pm_per_V": -0.22, "kinetic_energy": "76% on Mg and 24% on Se"}, {"frequency_cm-1": 54, "part_pm_per_V": 0.08, "kinetic_energy": "64% on Se, 22% on Zn and 14% on Mg"}, {"frequency_cm-1": 174, "part_pm_per_V": 0.05, "kinetic_energy": "73% on Se and 25% on Zn"}]}, "r_pm_per_V": {"r22": 1.48, "r33": -1.21, "r13": 0.9, "r51": 0.69}, "electrons_parts_pm_per_V": {"r22": 1.52, "r33": -1.33, "r13": 0.81, "r51": 0.84}, "ions_parts_pm_per_V": {"r22": -0.04, "r33": 0.12, "r13": 0.09, "r51": -0.15}, "refractive_indices_for_light_polarised": {"across c": 2.308, "along c": 2.265}}, "structure": {"cell": {"a": 4.084, "c": 20.106}, "sites": [["Mg", "3a", 0, 0, 0], ["Zn", "3a", 0, 0, 0.5001], ["Se", "3a", 0, 0, 0.1279], ["Se", "3a", 0, 0, 0.6216]], "relaxed_in": "r²SCAN+rVV10", "starting_structure": "a calculated one from the Alexandria database"}, "ground_state": {"method": "r²SCAN+rVV10", "program": "dft", "energy_above_hull_meV_per_atom": 32, "magnetic_order": "none"}, "notes_on_the_results": {"notes": ["The electrons' response keeps r²SCAN's own gap, which is about 2.3 eV on its k-mesh, though a mesh can miss the band edges. The cell is clamped, as above its acoustic resonances, so the part that a piezoelectric strain adds is left out.", "The product n³r is largest for about the same light and field as r.", "The ratio of n³r to the clamped permittivity along the field is largest for about the same light and field as r.", "The remaining notes are on the crystal's structure and ground state.", "Another structure of this formula, one from Alexandria in space group Pna2_1, lies 8 meV per atom below the crystal."]}, "run_times": {"this_property": ["r²SCAN DFPT Raman tensors and χ⁽²⁾ with their ground state (4 atoms, 6×6×6 k-mesh, 12×12×12 k-mesh for the density and further k-points of its own for the field's response): 91 s on 16 vCPUs (AMD EPYC).", "r²SCAN+rVV10 finite-difference Γ-point phonons with their ground state (4 atoms, 196 k-points): 17 s on 16 vCPUs (AMD EPYC).", "r²SCAN DFPT permittivity and Born charges with their ground state (4 atoms, 196 k-points, further k-points of its own for the field's response): 39 s on 4 vCPUs (AMD EPYC).", "Together these used 31 vCPU-minutes."]}}